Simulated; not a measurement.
{"formula": "LaNbGe", "space_group": "I4/mmm", "property": "electric field gradients and quadrupole couplings", "method": {"name": "r²SCAN", "program": "dft", "known_error": "These runs use the DFT code's usual PAW data, as the ground state did."}, "notes": ["The gradients are for atoms at rest. Vzz is the tensor's principal value of largest size. A coupling is the size of eQVzz/h, for the isotope's tabulated quadrupole moment Q (Stone, IAEA, INDC(NDS)-0833, 2021).", "The remaining notes are on the crystal's structure and ground state.", "r²SCAN can give a metal moments that are too large, or that the real one lacks, and can choose the wrong order."], "caution": "Some of these results are doubtful; see the notes after them.", "values": {"sites": {"La": {"Vzz_1e21_V_per_m2": -2.2, "asymmetry": 0.75, "isotope": "139La", "quadrupole_coupling_size_MHz": 11.0, "highest_NQR_line_MHz": 2.21}, "Nb": {"Vzz_1e21_V_per_m2": -3.62, "asymmetry": 0.83, "Vzz_axis": "at right angles to c", "isotope": "93Nb", "quadrupole_coupling_size_MHz": 28.0, "highest_NQR_line_MHz": 4.39}, "Ge": {"Vzz_1e21_V_per_m2": null}}}, "structure": {"cell": {"a": 4.08, "c": 17.092}, "sites": [["La", "4e", 0, 0, 0.1751], ["Nb", "4c", 0, 0.5, 0], ["Ge", "4e", 0, 0, 0.3888]], "relaxed_in": "r²SCAN", "starting_structure": "a calculated one from the Alexandria database"}, "ground_state": {"method": "r²SCAN", "program": "dft", "energy_above_hull_meV_per_atom": 74, "magnetic_order": "antiferromagnetic"}, "notes_on_the_results": {"notes": ["In 10²¹ V/m², Vzz comes out as +0.18 (asymmetry 0.68) at Ge. That isn't given as a value, since it changes much with the k-points.", "At La, a coarser mesh of k-points may change the gradient by up to a quarter, or by 0.04 × 10²¹ V/m² where it is small.", "The gradients are those of the magnetic state, whose order, uneven filling of the orbitals or slight distortion can give a site a gradient or an asymmetry that the structure's symmetry forbids. Where it makes a site's atoms differ, the largest is given. Vzz runs from −3.62 to −3.04 at Nb. An NQR line leaves out the hyperfine field of that order, which would split it.", "Where the asymmetry is near 1, Vzz's sign and axis say little.", "The remaining notes are on the crystal's structure and ground state.", "In its magnetic order, a distortion strains the crystal by up to 0.5%, which is averaged out in the structure that is given."]}, "run_times": {"this_property": ["r²SCAN single point with electric field gradients (12 atoms, 756 k-points, spin-polarised): 2.4 min on 16 vCPUs (Intel Xeon).", "r²SCAN single point with electric field gradients on a coarser k-mesh as a check (12 atoms, 288 k-points, spin-polarised): 52 s on 16 vCPUs (Intel Xeon).", "Together these used 53 vCPU-minutes."]}}